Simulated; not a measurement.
{"formula": "C14H12N6S2", "space_group": "P-1", "property": "relaxed structure and formation energy", "method": {"name": "r²SCAN+rVV10", "program": "dft", "known_error": "On molecular and organic crystals with hydrogen in our tests, none with a Hubbard U, it put 14 formation energies 0.1 eV per atom below their measured enthalpies, and made volumes 5% too small, on average. Its competing phases and elements may have used any of our builds. Put on one zero, their energies agreed within 0.13 meV per atom in nine of ten, but about one magnetic run in fifty ended in another state."}, "notes": ["The hull is built from a list of measured and predicted phases of these elements, in the same method. Most of those were relaxed by a learned potential and then loosely by DFT, which in a few left the potential's cell as it was.", "The formation energy leaves out zero-point energy, which matters with so much hydrogen, and in our tests those of compounds rich in N–H bonds lay 0.06 to 0.19 eV per atom below their measured enthalpies.", "The cohesive energy is relative to free atoms, and not to free molecules.", "An organic compound can lie far above the hull and still keep, since its bonds change only over high barriers.", "The groups are judged by their atoms' distances, and leave out bonds to metals.", "A label such as C1 counts that element's sites, in the structure's order.", "The formation energy is relative to graphite, H₂ molecules, N₂ molecules and orthorhombic S₈.", "Our list of phases has no other structure of this formula, so none was compared.", "In a crystal of molecules, the gap in r²SCAN+rVV10 was typically 35 to 45% narrower than by G₀W₀ in our tests."], "structure": {"cell": {"a": 4.571, "b": 11.23, "c": 14.404, "alpha": 74.45, "beta": 83.4, "gamma": 81.28}, "sites": [["C", "2i", 0.023, 0.2226, 0.1899], ["C", "2i", 0.0426, 0.6481, 0.8374], ["C", "2i", 0.1003, 0.8458, 0.8599], ["C", "2i", 0.125, 0.6344, 0.3326], ["C", "2i", 0.2119, 0.1592, 0.2714], ["C", "2i", 0.2048, 0.8032, 0.5823], ["C", "2i", 0.2833, 0.7832, 0.9326], ["C", "2i", 0.2715, 0.2939, 0.8632], ["C", "2i", 0.2762, 0.1679, 0.8697], ["C", "2i", 0.336, 0.7013, 0.263], ["C", "2i", 0.3394, 0.6539, 0.953], ["C", "2i", 0.3488, 0.8288, 0.2498], ["C", "2i", 0.4519, 0.3263, 0.4958], ["C", "2i", 0.468, 0.3603, 0.7958], ["H", "2i", 0.0517, 0.408, 0.1996], ["H", "2i", 0.0589, 0.9468, 0.8401], ["H", "2i", 0.122, 0.5361, 0.3356], ["H", "2i", 0.1243, 0.1133, 0.9218], ["H", "2i", 0.1193, 0.3394, 0.9103], ["H", "2i", 0.1946, 0.8792, 0.2934], ["H", "2i", 0.2683, 0.4701, 0.5568], ["H", "2i", 0.3259, 0.2242, 0.2939], ["H", "2i", 0.387, 0.8336, 0.9718], ["H", "2i", 0.3761, 0.0859, 0.2529], ["H", "2i", 0.4876, 0.6017, 0.0079], ["H", "2i", 0.4707, 0.4586, 0.7896], ["N", "2i", 0.0531, 0.3108, 0.6112], ["N", "2i", 0.1589, 0.6868, 0.6115], ["N", "2i", 0.2204, 0.5868, 0.9067], ["N", "2i", 0.2418, 0.3815, 0.5497], ["N", "2i", 0.3574, 0.6119, 0.5671], ["N", "2i", 0.4632, 0.1067, 0.8144], ["S", "2i", 0.0039, 0.9255, 0.6233], ["S", "2i", 0.4999, 0.1676, 0.5061]], "relaxed_in": "r²SCAN+rVV10", "before_relaxation": {"source": "a measured one from the Crystallography Open Database", "space_group": "P-1", "cell": {"a": 4.595, "b": 11.43, "c": 14.829, "alpha": 74.17, "beta": 83.08, "gamma": 80.82}, "sites": [["C", "2i", 0.0131, 0.2248, 0.1937], ["C", "2i", 0.0563, 0.6487, 0.8328], ["C", "2i", 0.0996, 0.8419, 0.8564], ["C", "2i", 0.1176, 0.6381, 0.3322], ["C", "2i", 0.2004, 0.1621, 0.275], ["C", "2i", 0.212, 0.8016, 0.581], ["C", "2i", 0.2737, 0.7802, 0.9293], ["C", "2i", 0.2929, 0.2886, 0.8634], ["C", "2i", 0.2995, 0.1651, 0.8706], ["C", "2i", 0.3247, 0.7047, 0.2624], ["C", "2i", 0.3312, 0.6541, 0.9497], ["C", "2i", 0.3345, 0.8298, 0.2498], ["C", "2i", 0.4529, 0.3259, 0.4971], ["C", "2i", 0.4831, 0.3543, 0.7966], ["H", "2i", 0.0252, 0.3975, 0.2007], ["H", "2i", 0.0622, 0.9288, 0.8448], ["H", "2i", 0.1066, 0.5559, 0.3334], ["H", "2i", 0.1587, 0.1233, 0.9148], ["H", "2i", 0.1738, 0.3266, 0.9067], ["H", "2i", 0.2091, 0.871, 0.2912], ["H", "2i", 0.243, 0.457, 0.556], ["H", "2i", 0.2873, 0.223, 0.2943], ["H", "2i", 0.3489, 0.8256, 0.9622], ["H", "2i", 0.358, 0.1038, 0.2564], ["H", "2i", 0.4624, 0.6182, 0.0004], ["H", "2i", 0.4804, 0.4387, 0.7946], ["N", "2i", 0.0589, 0.3082, 0.6134], ["N", "2i", 0.1641, 0.6879, 0.6097], ["N", "2i", 0.2248, 0.5872, 0.9033], ["N", "2i", 0.2439, 0.3805, 0.5508], ["N", "2i", 0.3608, 0.6123, 0.5643], ["N", "2i", 0.4809, 0.1053, 0.8149], ["S", "2i", 0.0137, 0.9225, 0.6226], ["S", "2i", 0.4969, 0.1702, 0.5064]]}}, "values": {"formation_energy_eV_per_atom": 0.083, "energy_above_hull_meV_per_atom": 275, "cohesive_energy_eV_per_atom": 4.94, "band_gap_eV": 2.47, "gap_is_direct": false, "least_direct_gap_eV": 2.49, "density_g_per_cm3": 1.55, "volume_Å3_per_atom": 10.32, "magnetic_order": "none", "covalent_groups_of_non_metals_per_formula_unit": {"C14H12N6S2": 1}, "dimensions_of_bonding": 0, "is_polar": false, "nearest_neighbours_Å": {"H–N": 1.05, "C–H": 1.08, "C–N": 1.29, "C–C": 1.39, "C–S": 1.73}, "neighbours": {"C1 and C10": "3 C at 1.39 to 1.49 Å", "C2, C4, C9, C11 and C12": "1 H at 1.09 Å, 1 N at 1.29 to 1.34 Å and 1 C at 1.39 to 1.45 Å (N–C–C 121 to 124°)", "C3, C7, C8 and C14": "1 H at 1.08 to 1.09 Å and 2 C at 1.39 to 1.40 Å (C–C–C 119°)", "C5": "2 H at 1.09 Å (109° apart), 1 C at 1.49 Å and 1 S at 1.83 Å (C–C–S 112°)", "C6": "1 N at 1.30 Å and 2 S at 1.73 and 1.75 Å", "C13": "2 N at 1.31 and 1.35 Å (123° apart) and 1 S at 1.73 Å", "H1, H2, H3, H4, H5, H6, H8, H9, H10, H11 and H12": "1 C at 1.08 to 1.09 Å", "H7": "1 N at 1.05 Å, facing 1 N at 1.75 Å (N–H···N 173°)", "N1, N2 and N5": "1 C at 1.29 to 1.31 Å and 1 N at 1.35 to 1.36 Å (C–N–N 112 to 116°)", "N3 and N6": "2 C at 1.33 to 1.34 Å (118° apart)", "N4": "1 H at 1.05 Å, 1 N at 1.35 Å and 1 C at 1.35 Å (N–N–C 118°)", "S1 and S2": "2 C at 1.73 to 1.83 Å (86 to 101° apart)"}, "lowest_mixture_of_other_formulas": [{"formula": "C", "share_of_atoms": 0.353}, {"formula": "C3H6N6", "space_group": "P2_1/c", "share_of_atoms": 0.294, "formation_energy_eV_per_atom": -0.23}, {"formula": "(NH4)2S", "space_group": "Fm-3m", "share_of_atoms": 0.243, "formation_energy_eV_per_atom": -0.377, "structure_is_from": "OQMD"}, {"formula": "(NH4)2S5", "space_group": "P2_1/c", "share_of_atoms": 0.11, "formation_energy_eV_per_atom": -0.3, "structure_is_from": "the Materials Project"}], "energy_above_that_mixture_meV_per_atom": 275}, "measured": ["Measured at 150 K: a = 4.595 Å, b = 11.430 Å, c = 14.829 Å, α = 74.17°, β = 83.08° and γ = 80.82° (Khoo et al., Acta Crystallographica E, 2005; COD 2207055). The relaxed volume is 4.8% smaller. In the measured cell, the relaxed fractional coordinates put every atom but H within 0.11 Å of its measured place, and every H within 0.28 Å. A measured place of H is often rough, above all where it was found with X-rays, which hardly see H and put it too near the atom that it is bonded to."], "notes_on_the_results": {"notes": ["DFT reaches this structure both by itself and after a learned potential has taken the relaxation's first steps. No distortion of lower symmetry was looked for, except any that an order of spins or orbitals brings, so the crystal may be unstable against one.", "The strongest bonds, judged by their lengths, form separate C₁₄H₁₂N₆S₂ groups, and the shortest contact between those is H–N at 1.75 Å. Between atoms other than H it is N–N at 2.80 Å.", "No moments survive from a start with parallel spins.", "The band gap is indirect, from a point near k = (0.31, 0.42, 0.5) to a point near k = (0.11, 0.25, 0.58). At their nearest, the two edges' k-points lie 0.29 Å⁻¹ apart. The least direct gap lies at a point near k = (0.33, 0.42, −0.08). Here k is in the reciprocal axes of the conventional cell."]}, "run_times": {"relaxation_and_ground_state": ["The learned potential PET-MAD, first guess at the structure, which DFT may not use (68 atoms): 56 s on 4 vCPUs (AMD EPYC).", "r²SCAN+rVV10 single point, 2 runs (68 atoms, 16 k-points, spin-polarised): 12 to 17 s each on 16 vCPUs (AMD EPYC).", "r²SCAN+rVV10 relaxation, 4 runs (68 atoms): from 18 s (16 k-points, 2 steps) to 61 s (64 k-points, 2 steps) on 16 vCPUs, summing to 2.7 min.", "r²SCAN+rVV10 single point with band energies, 3 runs (68 atoms, 16 k-points): from 9 s (bands at 15 k-points) to 58 s (bands at 54 k-points) on 16 vCPUs, summing to 87 s.", "Together these used 77 vCPU-minutes."]}}